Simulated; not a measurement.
{"formula": "GeSe2", "space_group": "I-42d", "property": "large polarons", "method": {"name": "r²SCAN+rVV10, by Fröhlich's model and Feynman's solution of it, from the band masses, the Born charges and the vibrations at Γ, with the response to a field in r²SCAN", "program": "dft", "known_error": "In our tests on six simple semiconductors and halides, the electrons' coupling lay within 20% of the value that follows from measurements in five (listed by Devreese, arXiv:cond-mat/0004497) and was half of it in CuCl (whose measured phonon we took from memory), and holes, edges of d or f bands and compounds of Pb, Bi or Po weren't tested."}, "notes": ["Spin–orbit coupling is left out. Where the edge is made of the p, d or f levels of Se, it can change a mass severalfold, and the other values change with the mass.", "Masses are in electron masses, at the polar phonons' energy from each band edge, and α is the Fröhlich coupling. The model leaves out short-range forces, which can trap a carrier whatever its α.", "Here k is in the reciprocal vectors of the cell that is given.", "The remaining notes are on the crystal's structure and ground state.", "The gap in r²SCAN+rVV10 is typically 20 to 30% too narrow, by our tests."], "structure": {"cell": {"a": 5.798, "c": 9.629}, "sites": [["Ge", "4a", 0, 0, 0], ["Se", "8d", 0.2474, 0.25, 0.125]], "relaxed_in": "r²SCAN+rVV10", "starting_structure": "a calculated one from the Materials Project"}, "values": {"electron_frohlich_coupling": 0.902, "electron_polaron_binding_meV": 20, "electron_polaron_mass_m_e": 0.82, "hole_frohlich_coupling": 0.785, "hole_polaron_binding_meV": 18, "hole_polaron_mass_m_e": 0.55, "mean_longitudinal_polar_phonon_meV": 22}, "ground_state": {"method": "r²SCAN+rVV10", "program": "dft", "energy_above_hull_meV_per_atom": 0, "magnetic_order": "none"}, "notes_on_the_results": {"notes": ["ε∞ is 6.93 and ε₀ is 9.79, and 1/ε∞ − 1/ε₀, as a mean over directions, is 0.0421. The longitudinal polar modes that screen most lie between 8 and 38 meV. One mean stands for them only roughly.", "Electrons, at a point near k = (0, 0, 0.97): the conductivity mass is 0.70, and α uses ⟨√m⟩² = 0.69, over 2 bands. Summed over the polar modes, α is 0.90, and with a mean phonon of 22 meV the length √(ħ/2mω) is 15.7 Å. The polaron is bound by 20.5 meV, and its mass is 0.82.", "Holes, at Γ: the conductivity mass is 0.47, and α uses ⟨√m⟩² = 0.52. Summed over the polar modes, α is 0.78, and with a mean phonon of 22 meV the length √(ħ/2mω) is 18.1 Å. The polaron is bound by 17.7 meV, and its mass is 0.55. With the band's anisotropy, the coupling is taken to add to the polaron's mass as α = 0.90 would in a round band. By direction and band, the masses run from about 0.24 to 0.87 or more, so one mass stands for them only roughly. Another valley, 0.14 eV further from the gap, is left out."]}, "run_times": {"this_property": ["r²SCAN+rVV10 finite-difference Γ-point phonons with their ground state (6 atoms, 5×5×5 k-mesh): 2.3 min on 16 vCPUs (Intel Xeon).", "r²SCAN DFPT permittivity and Born charges with their ground state (6 atoms, 5×5×5 k-mesh, 6×6×6 k-mesh for the field's response in a reduced basis): 7.8 min on 4 vCPUs (Intel Xeon).", "r²SCAN+rVV10 single point with band energies, 6 runs (6 atoms, 75 k-points): from 11 s (bands at 1 k-point) to 16 s (bands at 18 k-points) on 4 vCPUs, summing to 81 s.", "Together these used 73 vCPU-minutes."]}}